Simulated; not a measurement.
{"formula": "Ba2SrBi6Ta6O27", "space_group": "Immm", "property": "Bader charges", "method": {"name": "r²SCAN, with Bader's analysis of the density", "program": "our DFT code", "known_error": "In our tests on over 100 crystals, our DFT code's and VASP's mean charges of an element differed by 0.01 e in the median, and by about 0.3 e at most, in perchlorates, where our DFT code's match a calculation with all the electrons."}, "notes": ["Sites are numbered by element in the order of the structure's list, and are given only where an element's atoms differ by 0.05 e or more.", "A Bader charge is not an oxidation state: in a salt it's usually smaller, and in an alloy it also counts how the atoms share the space.", "Our own script averages the atoms' charges, and gives any maximum of the density on a bond between two like atoms of a non-metal or metalloid to those atoms.", "The values leave out spin–orbit coupling.", "The remaining notes are on the crystal's structure and ground state.", "With spin–orbit coupling a gap in r²SCAN is usually too narrow, so it needn't be nearer the real one than the gap without."], "caution": "The crystal's structure or ground state is in some doubt; see the notes after the results.", "structure": {"cell": {"a": 3.925, "b": 11.78, "c": 24.777}, "sites": [["Ba", "4g", 0, 0.3335, 0], ["Sr", "2a", 0, 0, 0], ["Bi", "4i", 0, 0, 0.1983], ["Bi", "8l", 0, 0.3369, 0.2022], ["Ta", "4i", 0, 0, 0.4106], ["Ta", "8l", 0, 0.3359, 0.4131], ["O", "2c", 0.5, 0.5, 0], ["O", "4h", 0, 0.3307, 0.5], ["O", "4i", 0, 0, 0.3354], ["O", "4j", 0.5, 0, 0.0732], ["O", "4j", 0.5, 0, 0.2505], ["O", "4j", 0.5, 0, 0.4184], ["O", "8l", 0, 0.163, 0.0793], ["O", "8l", 0, 0.1678, 0.2501], ["O", "8l", 0, 0.1677, 0.4169], ["O", "8l", 0, 0.3502, 0.3378]], "relaxed_in": "r²SCAN", "starting_structure": "a calculated one from the Materials Project"}, "values": {"mean_charges_e": {"Ba": 1.57, "Sr": 1.64, "Bi": 1.99, "Ta": 3.01, "O": -1.29}, "charges_of_unlike_sites_e": {"O1": -1.41, "O2": -1.4, "O3": -1.24, "O4": -1.32, "O5": -1.21, "O6": -1.31, "O7": -1.32, "O8": -1.21, "O9": -1.32, "O10": -1.25}, "mean_basin_volumes_Å3": {"Ba": 19.9, "Sr": 15.2, "Bi": 19.0, "Ta": 9.0, "O": 13.0}}, "ground_state": {"method": "r²SCAN", "program": "our DFT code", "energy_above_hull_meV_per_atom": 19, "magnetic_order": "none"}, "notes_on_the_results": {"notes": ["The remaining notes are on the crystal's structure and ground state.", "The ground state's band edges weren't searched for again with spin–orbit coupling, so its gap with that may be too wide.", "Without spin–orbit coupling, a wide gap in r²SCAN of an oxide of Bi is typically within about 10% of the measured edge of absorption."]}, "run_times": {"this_property": ["Our DFT code, r²SCAN single point with Bader charges (42 atoms, 80 k-points): 29 s on 16 vCPUs (AMD EPYC)."]}}